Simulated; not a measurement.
{"defect": "Si in place of Al", "place": "0.1 Å into the amorphous Al₂O₃ from interface 2, amorphous Al₂O₃ over amorphous SiO₂", "stack": "amorphous Al₂O₃ on amorphous SiO₂", "series": ["Si on the Al site of amorphous Al₂O₃ in a stack of amorphous Al₂O₃ on amorphous SiO₂, by its depth at interface 2, amorphous Al₂O₃ over amorphous SiO₂"], "model": "The clean cell has 235 atoms and is 11.0 × 11.0 Å in the plane. It repeats 11 Å of amorphous Al₂O₃ and 13 Å of amorphous SiO₂, with no vacuum. The periodic stack has 11 Å of amorphous Al₂O₃ and 13 Å of amorphous SiO₂, with two abrupt interfaces and no hydrogen. Both glasses were melted and quenched together, with walls to keep their cations from mixing, on the learned potential NEP89, and then annealed on the learned potential PET-MAD, while a restraint kept the layers from polarising along the normal. This one was chosen from 8 that r²SCAN relaxed, by their energies, gaps, built-in fields and odd coordinations. r²SCAN aged it by keeping whichever of 140 local disturbances lowered it, and relaxed its atoms and its period at a fixed area. It is one model of many possible local structures.", "method": "Plane-wave PAW DFT in our DFT code, with waves that fade out about a cutoff of 510 eV and end at 561, the one k-point (¼, ¼, ¼) and 0.01 eV of Gaussian smearing. The meta-GGA r²SCAN and the screened hybrid HSE06 each relaxed all the atoms, at a fixed lattice. The learned potential PET-MAD, which knows no charge, relaxed 94 starts near this site and proposed 22 forms. Rough neutral single points, and then the relaxed states' orbitals, suggested which charges could be stable with the Fermi level between about -0.5 and 7.0 eV on HSE06's scale below. No charge past ±4 was tried, nor past ±2 in a cell that differs from the clean one only by an O atom or an added H. r²SCAN relaxed the likeliest forms, and some that were built by rule, with the charge +1, 0, −1 or −2. In each charge that it held, it also relaxed any new form among the lowest two that another learned potential found from those forms and 32 or more distortions. That search had two rounds, whose starts and forms are counted together, repeats included. The second had more and other distortions, and handed up to twice as many forms to r²SCAN. HSE06 relaxed the lowest of them and further starts, with the charge +1, 0 or −1. Each charge's lowest state was then solved again, in every functional, with a free spin and a search for lower electronic states. A charge counts only if it stays at the defect. Its periodic images are removed by this study's own solution of Komsa and Pasquarello's model, with a Gaussian charge and a fitted dipole between layers of calculated permittivity, lined up at the far atoms. As a check, HSE06 relaxed each state again in a cell of twice the area, without that search. A layer's band edges are calculated apart, in the same functional on a k-mesh, and lined up by the potential at its inner atoms. They are the bulk material's, and lack a thin layer's confinement, though a monolayer's are those of the lone sheet. A crystal's have r²SCAN's shift from spin–orbit coupling, which nothing else has, and a glass's lie in the tails of its bands. No energy has vibrations or temperature.", "known_errors": "Against 10 measured levels of dangling bonds at Si and SiC under SiO₂, HSE06 was 0.58 eV off on average (28% of the gap). That failed our check, as it did no better between like cases than predicting no change. On Si its +1/0 levels were on average 0.31 eV too low (28%), and its 0/−1 levels 0.13 eV too high (12%). On SiC those of a C adatom over a second-layer C, which may not be the measured centre, were 2.01 eV too high (62%). Against 46 measured levels of main-group defects in bulk crystals, placed in the middle of such stacks' channels, HSE06 gave a value for 43, and was 0.13 eV off on average (7% of the gap). That missed our marks, but beat predicting no change between like cases. Against 24 measured levels of transition metals placed likewise, HSE06 was 0.18 eV off on average (13% of the gap). That passed our check. Against 9 measured levels in insulators, which are less surely assigned, HSE06 gave a value for 7, and was 0.54 eV off on average (8% of the insulator's calculated gap), mostly too low. That missed our marks, but beat predicting no change between like cases. Against 36 measured valence offsets at insulators, HSE06 was 0.73 eV off on average (36% of their size), mostly too low. That missed our marks, but beat predicting no change between like cases. HSE06's isotropic hyperfine couplings were a median of 22% from 9 measured ones. That missed our marks, but beat predicting no change between like cases. A 4×4 k-mesh moved r²SCAN's formation energies of seven defects by up to 0.03 eV (about 1%) in a stack on Si that is 12 Å wide, and a Si vacancy's by 0.18 eV (about 5%) in one of 11 Å. The search for forms had one round unless the method says two, and it can miss a lower one, above all in a glass. After one round, a harder search put some charge over 0.1 eV lower in r²SCAN in 18 of 70 random defects, by 0.55 eV on average (19% of those formation energies) and up to 1.3. After two, a third round did so in 8 of 50 others, by 0.47 eV on average (23% of those formation energies) and up to 1.0. A state with fewer than two unpaired electrons had our DFT code's light search for lower electronic states, and its standard one lowered none of 180 such states. In 139 defects, VASP's r²SCAN levels on the same structures differed by 0.02 eV on average (0.8% of the first layer's HSE06 gap).", "notes": ["In HSE06 these atoms have left their sites in the clean stack, by up to 2.4 Å: in charge −1, O228. The energies and levels of such a charge include that rearrangement.", "In charge −1 the atoms ended in different forms in HSE06 and r²SCAN, so part of their difference is one of structure.", "A cell of twice the area moves HSE06's energy of charge −1 by -0.36 eV, so the values aren't converged to better than that.", "A level within about 1 eV of an edge of amorphous Al₂O₃ may be that of a carrier which the glass traps by itself, beside the defect.", "At a level outside the gap of amorphous Al₂O₃, one of the two charges would in time give its carrier to those bands. It stays at the defect here, since this thin cell's gap is wider or its own atoms hold it."], "conventions": "Edges, levels and orbitals count from each functional's own valence edge of amorphous Al₂O₃, where that layer comes nearest to the defect. A formation energy has the Fermi level there, and exchanges atoms with Si and fcc Al. A solid element has its r²SCAN structure, a dense k-mesh, and no spin unless it's Cr, Mn, Fe, Co or Ni. A hybrid's energy for a metal is a doubtful zero, as the program often warned there of an unstable state, and its search lowered Co and Ni by 0.1 to 0.3 eV an atom. Atoms keep their numbers in the clean stack. The near atoms' places count from the defect's centre, with z across the layers. Each is at its periodic image nearest that, so a bond may cross the cell's edge. An IAO charge is an atom's charge in our DFT code's intrinsic atomic orbitals. A distortion includes any shift of whole layers against each other, which so small a cell can exaggerate.", "the_site_in_the_clean_stack_in_HSE06": {"atoms": [{"atom": "Al24", "bonds_angstrom": ["O 1.706", "O 1.716", "O 1.768", "O 1.814"], "bond_angles_degrees": [90.5, 102.7, 109.0, 114.0, 117.3, 121.9], "iao_charge": 1.39}]}, "band_edges_eV": {"HSE06": {"amorphous Al₂O₃": {"valence": 0.0, "conduction": 5.44}, "amorphous SiO₂": {"valence": -0.48, "conduction": 6.99}}, "HISS": {"amorphous Al₂O₃": {"valence": 0.0, "conduction": 6.51}, "amorphous SiO₂": {"valence": -0.54, "conduction": 8.0}}, "TASK": {"amorphous Al₂O₃": {"valence": 0.0, "conduction": 6.12}, "amorphous SiO₂": {"valence": -0.61, "conduction": 7.89}}, "r²SCAN": {"amorphous Al₂O₃": {"valence": 0.0, "conduction": 4.37}, "amorphous SiO₂": {"valence": -0.47, "conduction": 5.89}}}, "lowest held charges as the Fermi level rises through the gap of amorphous Al₂O₃": {"HSE06": ["+1", "−1"], "HISS": ["+1", "−1"], "TASK": ["+1", "−1"], "r²SCAN": ["+1", "−1"]}, "charge_transition_levels": [{"charges": "+1/0", "eV": {"HSE06": 5.56, "HISS": 6.43, "TASK": 5.1, "r²SCAN": 4.66}, "against amorphous Al₂O₃": {"over the conduction edge": ["HSE06", "r²SCAN"], "in the gap": ["HISS", "TASK"]}, "in_HSE06": {"both_charges_can_be_the_lowest": false, "mass_weighted_distortion_angstrom_root_u": 5.7, "note": "The two charges differ in their bonds, so the distortion and any relaxation energy include that rebonding, which may have a barrier.", "from the edges of amorphous Al₂O₃, eV": {"over_valence": 5.56, "under_conduction": -0.12}, "from the edges of amorphous SiO₂, eV": {"over_valence": 6.04, "under_conduction": 1.43}, "at the fixed atoms of charge 0": {"vertical_level_eV": 2.3, "relaxation_energy_eV": 3.26}, "eV in a cell of twice the area": 5.51}}, {"charges": "+1/−1", "eV": {"HSE06": 4.44, "HISS": 5.29, "TASK": 4.01, "r²SCAN": 3.59}, "against amorphous Al₂O₃": {"in the gap": ["HSE06", "HISS", "TASK", "r²SCAN"]}, "in_HSE06": {"both_charges_can_be_the_lowest": true, "mass_weighted_distortion_angstrom_root_u": 17.1, "note": "The two charges differ in their bonds, so the distortion and any relaxation energy include that rebonding, which may have a barrier.", "from the edges of amorphous Al₂O₃, eV": {"over_valence": 4.44, "under_conduction": 1.0}, "from the edges of amorphous SiO₂, eV": {"over_valence": 4.92, "under_conduction": 2.55}, "eV in a cell of twice the area": 4.23}}, {"charges": "0/−1", "eV": {"HSE06": 3.31, "HISS": 4.14, "TASK": 2.92, "r²SCAN": 2.51}, "against amorphous Al₂O₃": {"in the gap": ["HSE06", "HISS", "TASK", "r²SCAN"]}, "in_HSE06": {"both_charges_can_be_the_lowest": false, "mass_weighted_distortion_angstrom_root_u": 16.2, "note": "The two charges differ in their bonds, so the distortion and any relaxation energy include that rebonding, which may have a barrier.", "from the edges of amorphous Al₂O₃, eV": {"over_valence": 3.31, "under_conduction": 2.13}, "from the edges of amorphous SiO₂, eV": {"over_valence": 3.79, "under_conduction": 3.68}, "at the fixed atoms of charge 0": {"vertical_level_eV": 5.91, "relaxation_energy_eV": 2.61}, "at the fixed atoms of charge −1": {"vertical_level_eV": 0.76, "relaxation_energy_eV": 2.55}, "eV in a cell of twice the area": 2.95}}], "U = E(q+1) + E(q−1) − 2E(q), in eV, by q": {"0": {"HSE06": -2.25, "HISS": -2.29, "TASK": -2.18, "r²SCAN": -2.16}}, "charge_states": [{"charge": "+1", "formation_energy_eV": {"HSE06": -2.38, "HISS": -2.97, "r²SCAN": -1.45}, "in_HSE06": {"net_spin_moment_mu_B": 0, "atoms": [{"atom": "Si236", "bonds_angstrom": {"O227": 1.57, "O228": 1.61, "O102": 1.621, "O79": 1.706}, "bond_angles_degrees": [104.2, 104.2, 106.0, 111.8, 113.7, 116.4], "iao_charge": 1.8}, {"atom": "Al35", "bonds_angstrom": {"O234": 1.691, "O67": 1.738, "O183": 1.739, "O59": 1.829}, "bond_angles_degrees": [90.8, 91.0, 109.8, 113.3, 120.0, 130.8], "iao_charge": 1.37, "iao_charge_in_the_clean_stack": 1.36}, {"atom": "O227", "bonds_angstrom": {"Si236": 1.57, "Al48": 1.722}, "bond_angles_degrees": [162.6], "iao_charge": -0.92, "iao_charge_in_the_clean_stack": -0.91}], "new_bonds_angstrom": {"Al35–O59": 1.83, "O79–Si236": 1.71, "O102–Si236": 1.62, "O227–Si236": 1.57, "O228–Si236": 1.61}, "broken_bonds_angstrom": {"Al35–O227": 3.38}, "largest_move_of_a_host_atom_angstrom": {"within 5 Å": 0.83, "beyond": 0.37}, "included_correction_for_periodic_images_eV": 0.07, "near_atoms_angstrom": {"Si236": [0.06, -0.09, -0.07], "O227": [-1.16, 0.87, -0.27], "O102": [1.53, 0.56, -0.27], "O79": [-0.15, -0.72, 1.5], "O228": [0.03, -1.39, -1.02], "Al5": [-1.43, -2.0, 1.48], "Si142": [2.45, 0.38, -1.64], "O176": [1.38, 0.22, -2.8], "Al48": [-2.63, 1.73, -0.02], "Si153": [-0.16, -2.97, -1.08], "Al28": [0.7, -0.16, 3.14], "O99": [-2.88, -1.77, 0.49], "O100": [-1.04, -3.32, 0.27], "O186": [2.23, -1.21, 2.62], "O234": [0.24, 3.03, 2.02], "O115": [1.89, 1.22, 3.01], "O67": [-2.46, 2.34, 1.66], "Al35": [-1.11, 2.34, 2.77], "O183": [-0.74, 0.91, 3.68], "O59": [-2.18, 2.96, 4.11]}}, "change of HSE06's formation energy in a cell of twice the area, eV": 0.05, "higher_forms_without_the_electronic_search": {"HSE06": [{"eV_higher": 0.09, "net_spin_moment_mu_B": 0, "new_bonds_angstrom": {"Al5–O89": 1.79, "Al12–O102": 1.76, "Al12–O227": 2.28, "Al16–O123": 1.89, "Al27–O67": 1.92, "Al35–O59": 1.84, "Al41–O92": 1.92, "O79–Si236": 1.68, "O99–Si236": 1.6, "O227–Si236": 1.61, "O228–Si236": 1.62}, "broken_bonds_angstrom": {"Al5–O99": 2.69, "Al12–O114": 3.16, "Al29–O123": 2.6, "Al35–O227": 2.77, "Al37–O99": 3.19, "Al41–O67": 2.62}}], "r²SCAN": [{"eV_higher": 0.08, "net_spin_moment_mu_B": 0, "new_bonds_angstrom": {"Al5–O89": 1.79, "Al12–O102": 1.76, "Al12–O227": 2.26, "Al16–O123": 1.9, "Al27–O67": 1.92, "Al35–O59": 1.84, "Al41–O92": 1.92, "O79–Si236": 1.68, "O99–Si236": 1.6, "O227–Si236": 1.61, "O228–Si236": 1.63}, "broken_bonds_angstrom": {"Al5–O99": 2.69, "Al12–O114": 3.16, "Al29–O123": 2.56, "Al35–O227": 2.77, "Al37–O99": 3.19, "Al41–O67": 2.64}}, {"eV_higher": 0.59, "net_spin_moment_mu_B": 0, "new_bonds_angstrom": {"Al5–O89": 2.08, "O79–Si236": 1.66, "O102–Si236": 1.61, "O227–Si236": 1.64, "O228–Si236": 1.61}, "broken_bonds_angstrom": {"Al37–O197": 2.73}}]}}, {"charge": "0", "formation_energy_eV": {"HSE06": 3.18, "HISS": 3.46, "r²SCAN": 3.22}, "in_HSE06": {"net_spin_moment_mu_B": 1, "atoms": [{"atom": "Si236", "bonds_angstrom": {"O227": 1.594, "O102": 1.641, "O228": 1.655, "O79": 1.73}, "bond_angles_degrees": [97.9, 98.9, 104.1, 110.8, 116.3, 123.4], "iao_charge": 1.68}, {"atom": "Al35", "bonds_angstrom": {"O234": 1.73, "O67": 1.746, "O183": 1.757}, "bond_angles_degrees": [110.5, 113.9, 117.4], "iao_charge": 1.06, "iao_charge_in_the_clean_stack": 1.36}, {"atom": "O227", "bonds_angstrom": {"Si236": 1.594, "Al48": 1.725}, "bond_angles_degrees": [151.6], "iao_charge": -0.91, "iao_charge_in_the_clean_stack": -0.91}], "new_bonds_angstrom": {"O79–Si236": 1.73, "O102–Si236": 1.64, "O227–Si236": 1.59, "O228–Si236": 1.66}, "broken_bonds_angstrom": {"Al35–O227": 2.9}, "largest_move_of_a_host_atom_angstrom": {"within 5 Å": 0.97, "beyond": 0.2}, "hirshfeld_spins": {"Al35": 0.31, "Si236": 0.16, "O227": 0.09, "O79": 0.08}, "hyperfine_couplings_MHz": [{"atom": "Al35", "isotope": "Al-27", "isotropic": 594.7, "principal_values": [560.8, 561.1, 662.0]}, {"atom": "O79", "isotope": "O-17", "isotropic": -113.6, "principal_values": [-133.7, -103.7, -103.3]}, {"atom": "O227", "isotope": "O-17", "isotropic": -53.1, "principal_values": [-82.7, -38.4, -38.2]}, {"atom": "O234", "isotope": "O-17", "isotropic": -50.9, "principal_values": [-69.8, -41.6, -41.3]}], "localised_orbitals": [{"eV": 3.23, "spin": "up", "filling": 1.0, "share_on_the_near_atoms": 0.82, "largest_shares": {"Al35": 0.33, "Si236": 0.12, "O227": 0.11, "O79": 0.1}}, {"eV": 5.58, "spin": "down", "filling": 0.0, "share_on_the_near_atoms": 0.56, "largest_shares": {"Al35": 0.18, "Si236": 0.07, "O227": 0.07, "O79": 0.07}}], "included_correction_for_periodic_images_eV": 0.0, "near_atoms_angstrom": {"Si236": [0.0, 0.0, 0.0], "O227": [-1.36, 0.69, -0.44], "O102": [1.48, 0.64, -0.31], "O228": [0.1, -1.35, -0.96], "O79": [-0.19, -0.8, 1.52], "Al5": [-1.49, -2.02, 1.47], "Si142": [2.39, 0.39, -1.65], "Al35": [-0.85, 1.87, 2.16], "Si153": [-0.15, -2.9, -1.08], "O176": [1.36, 0.27, -2.85], "Al48": [-2.72, 1.71, -0.13], "Al28": [0.69, -0.17, 3.14], "O99": [-2.94, -1.78, 0.48], "O100": [-1.08, -3.3, 0.24], "O186": [2.21, -1.21, 2.64], "O67": [-2.44, 2.29, 1.57], "O115": [1.86, 1.24, 3.03], "O183": [-0.76, 0.91, 3.63], "O234": [0.18, 3.26, 2.17]}}, "change of HSE06's formation energy in a cell of twice the area, eV": 0.0, "higher_forms_without_the_electronic_search": {"HSE06": [{"eV_higher": 0.08, "net_spin_moment_mu_B": 1, "new_bonds_angstrom": {"Al35–O59": 2.02, "Al51–O234": 2.24, "O79–Si236": 1.71, "O102–Si236": 1.63, "O227–Si236": 1.58, "O228–Si236": 1.64}, "broken_bonds_angstrom": {"Al35–O227": 3.4}}], "r²SCAN": [{"eV_higher": 0.1, "net_spin_moment_mu_B": 1, "new_bonds_angstrom": {"Al35–O59": 2.02, "Al51–O234": 2.24, "O79–Si236": 1.72, "O102–Si236": 1.64, "O227–Si236": 1.58, "O228–Si236": 1.64}, "broken_bonds_angstrom": {"Al35–O227": 3.4}}, {"eV_higher": 0.63, "net_spin_moment_mu_B": 1, "new_bonds_angstrom": {"Al3–O74": 2.01, "Al5–O227": 1.96, "Al12–O102": 2.04, "Al14–O99": 2.13, "Al35–O102": 2.02, "O79–Si236": 1.67, "O102–Si236": 1.62, "O227–Si236": 1.65, "O228–Si236": 1.64}, "broken_bonds_angstrom": {"Al35–O227": 3.11, "Al37–O197": 2.75, "O102–Si142": 3.65}}]}}, {"charge": "−1", "formation_energy_eV": {"HSE06": 6.49, "HISS": 7.6, "r²SCAN": 5.72}, "in_HSE06": {"net_spin_moment_mu_B": 0, "atoms": [{"atom": "Si236", "bonds_angstrom": {"O228": 1.663, "O79": 1.701, "O102": 1.733, "O227": 1.757}, "bond_angles_degrees": [88.5, 88.8, 92.0, 96.3, 112.6, 158.6], "iao_charge": 1.51}, {"atom": "Al35", "bonds_angstrom": {"O234": 1.734, "O67": 1.74, "O183": 1.748, "O102": 1.828}, "bond_angles_degrees": [86.0, 99.0, 113.7, 114.9, 118.3, 121.3], "iao_charge": 1.32, "iao_charge_in_the_clean_stack": 1.36}, {"atom": "O227", "bonds_angstrom": {"Si236": 1.757, "Al48": 1.817, "Al5": 1.92}, "bond_angles_degrees": [90.7, 124.9, 125.4], "iao_charge": -0.88, "iao_charge_in_the_clean_stack": -0.91}, {"atom": "Al37", "bonds_angstrom": {"O101": 1.693, "O221": 1.761, "O100": 1.797, "O99": 1.815}, "bond_angles_degrees": [86.6, 86.6, 101.2, 116.0, 121.7, 131.0], "iao_charge": 1.39, "iao_charge_in_the_clean_stack": 1.35}, {"atom": "O197", "bonds_angstrom": {"Si155": 1.634, "Al27": 1.727}, "bond_angles_degrees": [162.2], "iao_charge": -0.94, "iao_charge_in_the_clean_stack": -0.89}, {"atom": "O102", "bonds_angstrom": {"Si236": 1.733, "Al35": 1.828, "Al12": 1.931}, "bond_angles_degrees": [90.3, 119.5, 149.6], "iao_charge": -0.88, "iao_charge_in_the_clean_stack": -0.93}, {"atom": "Si142", "bonds_angstrom": {"O76": 1.598, "O176": 1.599, "O228": 1.611, "O126": 1.62}, "bond_angles_degrees": [105.3, 106.8, 107.2, 108.6, 112.3, 116.1], "iao_charge": 1.82, "iao_charge_in_the_clean_stack": 1.82}, {"atom": "Si153", "bonds_angstrom": {"O168": 1.65, "O229": 1.666, "O100": 1.69}, "bond_angles_degrees": [100.3, 101.0, 104.8], "iao_charge": 1.21, "iao_charge_in_the_clean_stack": 1.83}], "new_bonds_angstrom": {"Al3–O74": 1.99, "Al5–O227": 1.92, "Al12–O102": 1.93, "Al14–O99": 2.11, "Al35–O102": 1.83, "Al51–O234": 2.23, "O79–Si236": 1.7, "O102–Si236": 1.73, "Si142–O228": 1.61, "O227–Si236": 1.76, "O228–Si236": 1.66}, "broken_bonds_angstrom": {"Al35–O227": 3.12, "Al37–O197": 2.77, "O102–Si142": 3.74, "Si153–O228": 3.3}, "largest_move_of_a_host_atom_angstrom": {"within 5 Å": 2.45, "beyond": 0.69}, "localised_orbitals": [{"eV": 1.73, "spin": "both", "filling": 1.0, "share_on_the_near_atoms": 0.85, "largest_shares": {"Si153": 0.4, "Si236": 0.15, "O228": 0.09, "O100": 0.07}}], "included_correction_for_periodic_images_eV": 0.11, "near_atoms_angstrom": {"Si236": [0.06, 0.0, 0.08], "O227": [-1.69, 0.02, -0.04], "O228": [1.65, 0.17, -0.39], "O102": [0.0, 1.63, 0.67], "O79": [-0.09, -0.75, 1.6], "Al5": [-1.82, -1.4, 1.25], "Si153": [-0.2, -2.5, -0.99], "Si142": [2.4, 0.19, -1.81], "Al48": [-2.71, 1.52, -0.06], "Al35": [-0.87, 1.99, 2.24], "O100": [-1.36, -2.83, 0.19], "O176": [1.23, 0.28, -2.9], "Al28": [0.73, -0.18, 3.14], "Al12": [0.63, 3.46, 0.59], "O67": [-2.48, 2.19, 1.61], "O186": [2.25, -1.23, 2.67], "O115": [1.88, 1.25, 2.98], "O183": [-0.74, 0.93, 3.61], "O229": [1.01, -3.61, -0.72], "O168": [-0.91, -3.15, -2.33], "O99": [-3.54, -1.79, 0.74], "O76": [3.26, -1.1, -2.17], "O234": [0.15, 3.39, 2.34], "O126": [3.33, 1.5, -2.01], "Al37": [-3.07, -3.38, 0.01], "Si155": [-1.67, 4.23, -1.05], "O197": [-2.2, 5.01, 0.28], "O101": [-3.74, -3.73, -1.5], "O221": [-3.37, -4.08, 1.6], "Al27": [-2.77, 5.33, 1.88]}}, "change of HSE06's formation energy in a cell of twice the area, eV": -0.36, "higher_forms_without_the_electronic_search": {"r²SCAN": [{"eV_higher": 0.13, "net_spin_moment_mu_B": 0, "new_bonds_angstrom": {"Al3–O74": 1.96, "Al5–O227": 1.82, "Al12–Si236": 2.55, "Al14–O99": 2.1, "Al35–O59": 1.84, "O79–Si236": 1.75, "O102–Si236": 1.78, "O227–Si236": 1.9, "O228–Si236": 1.72}, "broken_bonds_angstrom": {"Al12–O114": 3.04, "Al35–O227": 3.51, "Al37–O197": 2.77}}, {"eV_higher": 0.4, "net_spin_moment_mu_B": 0, "new_bonds_angstrom": {"Al12–O102": 1.87, "Al30–O72": 2.14, "Al35–O102": 1.81, "Al51–O234": 2.07, "O79–Si236": 1.85, "O102–Si236": 1.75, "Si142–Si236": 2.47, "O227–Si236": 1.64, "O228–Si236": 1.75}, "broken_bonds_angstrom": {"Al35–O227": 3.25, "O102–Si142": 3.29}}, {"eV_higher": 0.52, "net_spin_moment_mu_B": 0, "new_bonds_angstrom": {"Al3–O74": 1.98, "Al5–O227": 1.84, "Al14–O99": 2.08, "Al35–Si236": 2.58, "O79–Si236": 1.75, "O102–Si236": 1.72, "O227–Si236": 1.85, "O228–Si236": 1.77}, "broken_bonds_angstrom": {"Al35–O227": 2.8, "Al37–O197": 2.87}}, {"eV_higher": 1.09, "net_spin_moment_mu_B": 0, "new_bonds_angstrom": {"Al35–Si236": 2.56, "O79–Si236": 1.85, "O102–Si236": 1.69, "O227–Si236": 1.64, "O228–Si236": 1.81}, "broken_bonds_angstrom": {"Al35–O227": 2.96}}]}}], "to_add_to_HSE06's_formation_energies_eV": {"with Al from amorphous Al₂O₃ that is in equilibrium with the element O": -7.49, "with Si from amorphous SiO₂ that is in equilibrium with the element O": 8.58}, "charges_tried_and_not_held": {"r²SCAN": {"−2": "an electron lay in the stack's own empty states, wholly or in part"}}, "agreement_of_the_functionals": {"formation_energies_of_one_sign": "3 of 3"}, "run_times": ["r²SCAN relaxation in our DFT code (235 atoms): 40 s on 16 vCPUs (AMD EPYC).", "search of the defect's forms with the learned potential PET-MAD, 2 runs (235 atoms): 343 to 536 s each on 16 vCPUs (AMD EPYC).", "r²SCAN single point with a search for lower states in our DFT code (235 atoms): 67 s on 16 vCPUs (AMD EPYC).", "r²SCAN rough single points on the proposed forms in our DFT code, 6 runs (235 atoms): 61 to 111 s each on 16 vCPUs (AMD EPYC 9755, Intel Xeon 6975P-C).", "r²SCAN relaxation in our DFT code, 18 runs (235 atoms): 9 to 17 s each on one H100.", "relaxations with a learned potential, and not DFT, 6 runs (235 atoms): 9 to 26 s each on one shared H100.", "r²SCAN single point with a search for lower states in our DFT code, 3 runs (235 atoms): 10 to 12 s each on one H100.", "HSE06 relaxation in our DFT code, 2 runs (235 to 470 atoms): 16 to 18 s each on one H200.", "HSE06 single point with a search for lower states in our DFT code (235 atoms): 25 s on one H200.", "HSE06 relaxation in our DFT code, 9 runs (235 to 470 atoms): 12 to 48 s each on one H100.", "HSE06 single point with a search for lower states in our DFT code, 6 runs (235 atoms): 25 to 52 s each on one H100.", "HISS single point with a search for lower states in our DFT code, 3 runs (235 atoms): 37 to 52 s each on one H100.", "HISS single point with a search for lower states in our DFT code (235 atoms): 36 s on one H200.", "TASK single point with a search for lower states in our DFT code, 3 runs (235 atoms): 10 to 14 s each on one H100.", "TASK single point with a search for lower states in our DFT code (235 atoms): 71 s on 16 vCPUs (AMD EPYC)."]}